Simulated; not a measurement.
{"formula": "ZrRuAs", "space_group": "P-62m", "property": "surface energy and work function", "of": {"face": "(1 0 -1 0)", "terminations": ["ZrRuAs, with Ru at 1.39 Å beneath it as cut", "Ru, with As at 0.51 Å beneath it as cut"]}, "method": {"name": "r²SCAN on a slab", "program": "dft", "known_error": "In our r²SCAN tests, work functions were 0.2 eV too low on average and up to 0.7 (37 faces of 16 crystals), and five elements' mean surface energies within 21% of measurement; compounds' are untested."}, "notes": ["The surface stress is rough: in our test on one face of a metal, it went from 0.8 to 1.9 N/m with the mesh and the thickness.", "The slab's two sides differ, so its energy and stress are their means, and any pair of numbers is in the order of the terminations.", "The slab is bare and stoichiometric. A learned potential (PET-OMat) chose its cut and starting positions, from which r²SCAN relaxed it, with its middle held. A reconstruction may have been missed, and no other thickness was tried."], "caution": "The crystal's structure or ground state is in some doubt; see the notes after the results.", "values": {"mean_surface_energy_J_per_m2": 1.94, "work_function_eV": [4.24, 4.01], "mean_tensile_surface_stress_averaged_over_directions_N_per_m": 3.3, "outer_atoms_move_out_from_slab_middle_A": [{"As": 0.21, "Zr": -0.09, "Ru": -0.22}, {"Ru": -0.24}]}, "structure": {"cell": {"a": 6.59, "c": 3.926}, "sites": [["Zr", "3f", 0.4182, 0, 0], ["Ru", "3g", 0.7559, 0, 0.5], ["As", "1a", 0, 0, 0], ["As", "2d", "1/3", "2/3", 0.5]], "relaxed_in": "r²SCAN", "starting_structure": "a calculated one from the Materials Project", "slab": {"atoms": 27, "thickness_A": 17.1, "surface_cell": {"a": 3.93, "b": 6.59, "gamma": 90.0}}}, "ground_state": {"method": "r²SCAN", "program": "dft", "energy_above_hull_meV_per_atom": 7, "magnetic_order": "none"}, "notes_on_the_results": {"notes": ["The cut breaks 15.5 Zr–Ru (3.10 Å), 11.6 Ru–As (2.54 Å), 11.6 Zr–As (2.76 to 2.79 Å), 7.7 Ru–Ru (2.79 Å) and 7.7 Zr–Zr (3.42 Å) bonds per nm², for the two new faces together.", "Another cut of this face gives 1.9 J/m², as the mean of its two sides.", "The remaining notes are on the crystal's structure and ground state.", "The crystal lies 7 meV per atom above another structure of this formula, one built by analogy with a form of ZrRuP, in space group Pnma."]}, "run_times": {"this_property": ["The learned potential PET-OMat, first guess at the structure, which DFT may not use (9 atoms): 9 s on 4 vCPUs (AMD EPYC).", "The learned potential PET-OMat, screening and relaxations of candidate slabs, 3 runs (at most 112 atoms): from 27 s (1 face) to 5.1 min (11 faces) on 16 vCPUs, summing to 7.0 min.", "r²SCAN relaxation in a fixed cell, 4 runs (cell with vacuum): from 38 s (27 atoms, 36 k-points, 5 steps) to 2.8 min (54 atoms, 25 k-points, 9 steps) on 16 vCPUs (AMD EPYC), summing to 7.3 min.", "r²SCAN single point, 5 runs: from 27 s (27 atoms, 81 k-points, cell with vacuum) to 5.4 min (54 atoms, 64 k-points, cell with vacuum) on 16 vCPUs (AMD EPYC), summing to 10 min.", "r²SCAN single point, 3 runs (9 atoms): from 36 s (1,377 k-points) to 2.2 min (1,664 k-points) on 4 vCPUs (AMD EPYC), summing to 4.8 min.", "Together these used 6.8 vCPU-hours.", "These runs were for 4 cuts of its faces together."]}}